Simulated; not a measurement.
{"formula": "ScPSe2S2", "space_group": "P-1", "property": "electric field gradients and quadrupole couplings", "method": {"name": "r²SCAN+rVV10", "program": "dft", "known_error": "In our tests on 74 crystals, 83 quadrupole couplings of various elements lay typically 10% from the measured ones, and within 25% four times in five, though small ones can be far off."}, "notes": ["The gradients are for atoms at rest. Vzz is the tensor's principal value of largest size. A coupling is the size of eQVzz/h, for the isotope's tabulated quadrupole moment Q (Stone, IAEA, INDC(NDS)-0833, 2021). A site's number counts its element's sites in the structure's order.", "The remaining notes are on the crystal's structure and ground state.", "The gap in r²SCAN+rVV10 is typically 20 to 30% too narrow, by our tests."], "caution": "Some of these results are doubtful; see the notes after them.", "structure": {"cell": {"a": 6.4, "b": 6.719, "c": 6.862, "alpha": 83.04, "beta": 89.08, "gamma": 79.59}, "sites": [["Sc", "2i", 0.2113, 0.187, 0.0672], ["P", "2i", 0.317, 0.7793, 0.81], ["Se", "2i", 0.0702, 0.0563, 0.736], ["Se", "2i", 0.1186, 0.5475, 0.7796], ["S", "2i", 0.4111, 0.7853, 0.0946], ["S", "2i", 0.422, 0.2499, 0.3587]], "relaxed_in": "r²SCAN+rVV10", "starting_structure": "a calculated one from the Open Quantum Materials Database"}, "values": {"sites": {"Sc": {"Vzz_1e21_V_per_m2": 1.69, "asymmetry": 0.94, "Vzz_axis": "at 88° to its shortest bond (to S)", "isotope": "45Sc", "quadrupole_coupling_size_MHz": 9.01, "highest_NQR_line_MHz": 1.75}, "P": {"Vzz_1e21_V_per_m2": -1.33, "asymmetry": 0.37}, "Se1": {"Vzz_1e21_V_per_m2": 40.4, "asymmetry": 0.13}, "Se2": {"Vzz_1e21_V_per_m2": 41.7, "asymmetry": 0.1}, "S1": {"Vzz_1e21_V_per_m2": 16.8, "asymmetry": 0.19, "isotope": "33S", "quadrupole_coupling_size_MHz": 28.2, "highest_NQR_line_MHz": 14.2}, "S2": {"Vzz_1e21_V_per_m2": 17.4, "asymmetry": 0.06, "isotope": "33S", "quadrupole_coupling_size_MHz": 29.1, "highest_NQR_line_MHz": 14.6}}}, "ground_state": {"method": "r²SCAN+rVV10", "program": "dft", "energy_above_hull_meV_per_atom": 10, "magnetic_order": "none"}, "notes_on_the_results": {"notes": ["Where the asymmetry is near 1, Vzz's sign and axis say little.", "The remaining notes are on the crystal's structure and ground state.", "Another structure of this formula, one from OQMD in space group P-1 too but with its atoms arranged differently, lies 6 meV per atom below the crystal."]}, "run_times": {"this_property": ["r²SCAN+rVV10 single point with electric field gradients (12 atoms, 144 k-points): 15 s on 16 vCPUs (AMD EPYC)."]}}